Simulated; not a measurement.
{"formula": "Rb2TiO3", "space_group": "Cmce", "property": "spin–orbit splittings at the band edges", "method": {"name": "r²SCAN with spin–orbit coupling", "program": "dft", "known_error": "In our tests on 11 semiconductors with no atom heavier than tellurium, r²SCAN's split-off energies were typically 5% under the measured ones (in Carrier and Wei, arXiv:cond-mat/0403409), while its gaps are usually too narrow, and its spin splittings have had only one test against measurement (Sakano et al., arXiv:1205.3005)."}, "notes": ["The bands, and so the gap, were made self-consistent with spin–orbit coupling, with no atom moved.", "The crystal has an inversion, which with time reversal keeps every level twofold, so no band's spins are split.", "Coordinates of k are in the reciprocal axes of the conventional cell.", "The remaining notes are on the crystal's structure and ground state.", "A real form can lie above another if it is made at high pressure or temperature. DFT can also misrank two forms, as r²SCAN puts rutile above anatase, and hcp Co above bcc.", "In a wide-gap oxide of Ti, V, Nb, Ta, Mo or W, the gap in r²SCAN is typically 0 to 15% below the measured edge of absorption, by our tests."], "values": {"r²SCAN_gap_without_the_coupling_eV": 4.46, "r²SCAN_gap_with_the_coupling_eV": 4.46, "valence_top_at": "near k = (0.22, 1, 0)", "conduction_bottom_at": "Γ", "valence_spin_splitting_meV": 0, "valence_spin_splitting_coefficient_α_eV_Å": 0, "conduction_spin_splitting_meV": 0, "conduction_spin_splitting_coefficient_α_eV_Å": 0}, "structure": {"cell": {"a": 6.008, "b": 11.936, "c": 13.338}, "sites": [["Rb", "8f", 0, 0.0578, 0.1368], ["Rb", "8f", 0, 0.131, 0.5738], ["Ti", "8f", 0, 0.2456, 0.33], ["O", "8e", 0.25, 0.2775, 0.25], ["O", "8f", 0, 0.1018, 0.362], ["O", "8f", 0, 0.1684, 0.9378]], "relaxed_in": "r²SCAN", "starting_structure": "a calculated one from the Materials Project"}, "ground_state": {"method": "r²SCAN", "program": "dft", "energy_above_hull_meV_per_atom": 6, "magnetic_order": "none"}, "notes_on_the_results": {"notes": ["Without the coupling, the conduction edge at Γ has three levels within 289 meV. With it, the second pair of levels there lies 88 meV higher than the first, and the third 290 meV higher. The closest fit to one threefold level has a split-off energy of 15 meV. That doesn't count as a value, since unrelated levels can fit so small an energy by chance.", "Without the coupling, the valence edge isn't a threefold level that lies clear of the other bands, so it gets no split-off energy.", "The remaining notes are on the crystal's structure and ground state.", "The crystal lies 6 meV per atom above another structure of this formula, one built by analogy with a form of K₂TiO₃, in space group Cmcm."]}, "run_times": {"this_property": ["r²SCAN+SOC single point with band energies (24 atoms, 24 k-points, with a search for the band edges over many further k-points): 23 s on 16 vCPUs (AMD EPYC)."]}}